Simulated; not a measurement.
{"formula": "V3CrMn", "space_group": "Cmcm", "property": "electric field gradients and quadrupole couplings", "method": {"name": "r²SCAN", "program": "dft", "known_error": "In our tests on 74 crystals, none a known magnet or with a U, 83 quadrupole couplings lay typically 10% from the measured ones, but small ones can be far off, and in four salts with nearly degenerate d orbitals Fe's Mössbauer splittings were mostly 1.6 to 3 times too large."}, "notes": ["The gradients are for atoms at rest. Vzz is the tensor's principal value of largest size. A coupling is the size of eQVzz/h, for the isotope's tabulated quadrupole moment Q (Stone, IAEA, INDC(NDS)-0833, 2021). A site's number counts its element's sites in the structure's order.", "The gradients are those of the magnetic state, whose order, uneven filling of the orbitals or slight distortion can give a site a gradient or an asymmetry that the structure's symmetry forbids. Where it makes a site's atoms differ, the largest is given. An NQR line leaves out the hyperfine field of that order, which would split it.", "The remaining notes are on the crystal's structure and ground state.", "r²SCAN puts the magnetic metals Cr, Fe and Co too low in energy beside many of their compounds, so one that has been made can seem unstable, most of all where that element is among its competing phases.", "r²SCAN can give a metal moments that are too large, or that the real one lacks, and can choose the wrong order."], "caution": "Some of these results are doubtful; see the notes after them.", "values": {"sites": {"V1": {"Vzz_1e21_V_per_m2": 0.86, "asymmetry": 0.14, "Vzz_axis": "along b", "isotope": "51V", "quadrupole_coupling_size_MHz": 1.08, "highest_NQR_line_MHz": 0.231}, "V2": {"Vzz_1e21_V_per_m2": -0.42, "asymmetry": 0.03, "Vzz_axis": "along b", "isotope": "51V", "quadrupole_coupling_size_MHz": 0.523, "highest_NQR_line_MHz": 0.112}, "V3": {"Vzz_1e21_V_per_m2": 0.24, "asymmetry": 0.24, "Vzz_axis": "along b", "isotope": "51V", "quadrupole_coupling_size_MHz": 0.301, "highest_NQR_line_MHz": 0.064}, "Cr": {"Vzz_1e21_V_per_m2": -0.47, "asymmetry": 0.29, "isotope": "53Cr", "quadrupole_coupling_size_MHz": 1.69, "highest_NQR_line_MHz": 0.856}, "Mn": {"Vzz_1e21_V_per_m2": 0.26, "asymmetry": 0.42, "isotope": "55Mn", "quadrupole_coupling_size_MHz": 2.05, "highest_NQR_line_MHz": 0.595}}}, "structure": {"cell": {"a": 4.12, "b": 14.728, "c": 4.125}, "sites": [["V", "4c", 0, 0.0529, 0.25], ["V", "4c", 0, 0.2503, 0.25], ["V", "4c", 0, 0.4475, 0.25], ["Cr", "4c", 0, 0.6502, 0.25], ["Mn", "4c", 0, 0.849, 0.25]], "relaxed_in": "r²SCAN", "starting_structure": "a calculated one from the Alexandria database"}, "ground_state": {"method": "r²SCAN", "program": "dft", "energy_above_hull_meV_per_atom": 12, "magnetic_order": "ferrimagnetic"}, "notes_on_the_results": {"notes": ["By Löwdin's projections, V1's d orbitals hold 4.00 electrons, and dxy + dx²−y² − (dxz + dyz)/2 − dz² is +0.01, with z along the axis of Vzz; V2's d orbitals hold 3.94 electrons, and dxy + dx²−y² − (dxz + dyz)/2 − dz² is −0.01, with z along the axis of Vzz; V3's d orbitals hold 3.99 electrons, and dxy + dx²−y² − (dxz + dyz)/2 − dz² is 0.00, with z along the axis of Vzz. These counts move charge from anions to cations, so they compare only between sites with like neighbours, and to about 0.03 electron. A positive imbalance makes Vzz more positive, but uneven p orbitals, which aren't counted, often outweigh it.", "At Cr and Mn, a coarser mesh of k-points may change the gradient by up to a quarter, or by 0.04 × 10²¹ V/m² where it is small."]}, "run_times": {"this_property": ["r²SCAN single point with electric field gradients, 2 runs (10 atoms, spin-polarised): 83 s (1,728 k-points) and 3.3 min (3,234 k-points) on 16 vCPUs (AMD EPYC).", "r²SCAN single point (10 atoms, 720 k-points, spin-polarised): 4.6 min on 16 vCPUs (AMD EPYC).", "Together these used 2.5 vCPU-hours."]}}